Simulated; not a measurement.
{"material": "amorphous SiO₂/largely crystalline HfO₂ with an oxide layer of B, at 10.9×10¹⁴ cations/cm²", "family": "thinner and thicker dipole layers between amorphous silica and largely crystalline hafnia", "design": {"dopant": "B", "codopant": null, "share": 50, "cations": 12}, "added_cations_1e14_per_cm2": {"B": 10.88}, "method": "Learned potentials made this structure. NEP89 quenched the two films, and PET-MAD relaxed them, and then, with every mass set to 25 u, melted the middle of the stack at 5000 K, held it at 3200 K for 4.5 ps, cooled it to 1400 K in 9 ps and then to 100 K, and relaxed it. r²SCAN at 500 eV (PAW, Γ point, dipole correction) then relaxed it for up to 12 steps, towards 0.12 eV/Å. Atoms tagged 0 stayed where the potentials put them, and those tagged 2 moved as one body. The undoped stacks' and crystalline oxides' values were calculated beforehand in the DFT code, with the same PAW files. A threshold shift is the vacuum step of a blank, which is the same stack with a layer of HfO₂, less this stack's. The blank's layer has as many cations as this one. What HSE06 adds to the blank is taken from a blank with eight. No cell was tested for whether bonds still join the silica to the hafnia.", "check_against_measurements": "At this dose the method failed its check. With La, Al and Y, mean shifts from the blank were 0.37 V off, where predicting no shift gives 0.29, though the three came out in the measured order. From the stack with no layer, which wasn't the check's zero, they were 0.20 V off. The measured values were interpolated or scaled from other doses, and the other elements and quantities are unchecked at this one. No measured shift was compared for B.", "limits": "There is no silicon channel, gate metal or fixed charge, and the layer was put at the interface by hand. The potentials have no explicit long-range electrostatics. PET-MAD's energies favour large dipoles more than r²SCAN's do, so it probably exaggerates differences between layers. The slab's free faces can set its gap. The melt's height is fixed by an assumed volume for each oxide, which the added thickness mostly repeats.", "note": "This is one small glass. Its step scatters from glass to glass by 0.6 to 1.2 V, depending on the layer, so only the mean of many is a prediction. A state's shares are as the DFT code divides it among the atoms, and another division would give other shares.", "zero_of_the_shifts": "The blank only adds HfO₂ to HfO₂, which should shift nothing, yet its vacuum step lies 0.41 ± 0.05 V from that of the stack with no layer, for an unknown cause. So the zero of these shifts is unsure by about that much, and those from the blank were mostly more negative than the measured ones. This layer's mean shift is negative from the blank and positive from the stack with no layer, so the calculation doesn't show which way it moves a threshold.", "threshold_shift_of_all_cells_V": {"mean": -0.184, "standard_error": 0.105, "cells": 127, "mean_from_the_stack_with_no_layer": 0.22}, "r2SCAN": {"vacuum_step_hafnia_less_silica_eV": 1.831, "slab_gap_eV": 2.283, "highest_filled_state_shares": {"Si": 0.0, "O": 0.95, "Hf": 0.05, "B": 0.0}, "lowest_empty_state_shares": {"Si": 0.32, "O": 0.68, "Hf": 0.0, "B": 0.0}, "threshold_shift_V": -3.683, "largest_force_left_eV_per_angstrom": 0.094, "dopants": {"B": {"effective_coordination_number": 2.95, "oxygen_bond_angstrom": 1.384, "share_of_its_oxygens_on_Si": 0.11, "share_of_its_oxygens_on_Hf": 0.64}}, "Si_O_Si_bridges": 46, "oxygens_on_one_Si": 4, "O_O_bonds": 0}, "structure_from_the_learned_potentials": {"cell_angstrom": [10.5, 10.5, 30.0], "elements": "Si O O O O O O Si O Si O O Si O Si Si O O O O O O O Si O Si Si Si O Si O O Si O Si O O O Si Si O O O O O O Si Si O O O O O O Si Si O O O O O Si Si O O O O Si O Si O Si Hf O O Hf O O Hf Hf Hf O O Hf O O Hf O O O O O O Hf Hf O O Hf O O O O O O O O Hf O O Hf O O Hf Hf O O Hf O O O O O O Hf O Hf O O O Hf O O O Hf Hf Hf Hf O O O O O Hf Hf O B O O B O O B O B O O B B O O B O O O B B O O B O B O O B", "tags": "111010101010111010011001010101100011111010010110000111001101001101000001211112221112221121212212111211121112221221221211222121111212212121212222111111111111111111111111111111", "positions_angstrom": [[7.578, 3.721, 11.961], [2.584, 9.93, 11.5], [9.77, 5.095, 14.215], [4.388, 4.452, 6.256], [2.476, 7.113, 11.632], [7.135, 4.186, 6.189], [2.304, 2.053, 12.023], [8.097, 5.47, 6.565], [6.709, 2.432, 12.319], [2.338, 1.19, 6.0], [6.42, 1.254, 9.999], [5.652, 2.505, 7.633], [5.681, 7.332, 9.761], [7.091, 6.553, 10.02], [10.06, 4.809, 12.661], [0.326, 8.301, 8.625], [8.25, 8.213, 11.961], [5.387, 7.601, 8.234], [7.51, 8.94, 7.167], [6.937, 10.354, 12.284], [3.758, 7.312, 14.272], [2.685, 3.723, 7.968], [7.8, 0.941, 7.758], [1.829, 3.411, 11.264], [9.202, 10.196, 5.612], [6.18, 1.105, 11.592], [0.176, 9.542, 5.943], [3.551, 5.903, 11.319], [9.549, 5.746, 5.864], [3.182, 0.94, 11.24], [9.802, 6.117, 11.684], [5.148, 8.707, 5.972], [6.307, 1.23, 8.405], [0.181, 9.492, 7.557], [1.904, 8.528, 11.136], [5.978, 5.837, 14.788], [9.616, 8.039, 9.695], [4.378, 6.488, 10.1], [7.34, 5.142, 9.264], [5.132, 10.328, 6.228], [9.146, 3.534, 12.248], [1.743, 5.409, 6.028], [5.978, 4.854, 8.47], [3.007, 4.461, 10.869], [0.517, 6.892, 7.835], [3.3, 1.484, 9.7], [5.083, 6.7, 13.693], [0.481, 6.482, 6.261], [0.49, 7.967, 5.476], [2.345, 2.781, 5.543], [3.814, 0.568, 5.683], [5.861, 8.654, 10.676], [1.627, 8.555, 9.558], [1.032, 4.295, 12.334], [2.765, 4.144, 6.398], [6.256, 7.944, 6.903], [7.517, 4.019, 10.381], [6.007, 7.943, 13.187], [8.501, 5.274, 8.14], [4.628, 0.887, 11.907], [6.557, 0.323, 5.565], [7.849, 10.387, 6.496], [6.745, 8.78, 12.035], [0.357, 8.561, 11.908], [1.267, 0.123, 5.371], [1.182, 2.887, 9.841], [5.297, 0.058, 7.854], [2.272, 2.344, 8.714], [1.971, 1.234, 7.584], [5.749, 4.013, 7.079], [7.004, 6.656, 6.284], [9.532, 7.638, 11.253], [10.032, 2.279, 24.194], [9.964, 0.521, 20.374], [6.666, 5.042, 18.118], [0.192, 6.206, 20.641], [1.572, 2.329, 18.934], [3.634, 4.028, 24.621], [2.192, 7.526, 23.099], [4.783, 5.776, 24.187], [6.128, 9.13, 20.435], [6.821, 2.379, 19.206], [4.561, 10.243, 19.91], [10.031, 5.778, 24.202], [6.032, 5.777, 22.602], [6.074, 0.526, 24.568], [0.42, 2.402, 20.505], [2.407, 3.816, 20.932], [8.883, 7.529, 24.629], [3.64, 4.789, 19.14], [8.886, 0.535, 24.629], [1.993, 0.622, 21.0], [8.884, 4.027, 24.624], [4.781, 9.274, 24.192], [0.814, 9.402, 20.539], [0.782, 9.272, 22.617], [7.992, 7.096, 16.697], [8.231, 4.266, 19.093], [7.997, 9.034, 19.26], [0.826, 4.03, 24.567], [5.58, 7.801, 18.949], [9.959, 4.258, 20.555], [1.842, 3.668, 16.727], [3.31, 9.275, 22.805], [9.759, 8.071, 20.657], [0.081, 8.676, 17.577], [2.469, 7.774, 15.632], [8.562, 2.279, 22.805], [0.826, 0.528, 24.567], [7.448, 7.528, 23.095], [4.211, 9.476, 15.884], [3.634, 7.526, 24.619], [10.033, 9.278, 24.204], [5.835, 6.651, 17.494], [8.561, 9.28, 22.818], [3.306, 5.777, 22.804], [2.423, 5.248, 17.652], [0.789, 2.277, 22.611], [6.906, 3.992, 20.804], [1.715, 9.961, 18.781], [0.78, 5.781, 22.615], [3.313, 2.275, 22.81], [6.075, 4.033, 24.567], [8.22, 0.719, 19.254], [3.635, 0.524, 24.623], [0.212, 2.612, 17.175], [0.293, 0.611, 17.139], [7.745, 4.278, 15.125], [9.594, 4.682, 17.556], [7.449, 0.529, 23.101], [1.736, 7.588, 20.971], [8.56, 5.78, 22.814], [6.074, 7.523, 24.563], [3.164, 0.913, 19.294], [7.446, 4.03, 23.095], [9.97, 6.722, 17.473], [4.781, 2.276, 24.2], [7.417, 7.569, 20.995], [6.035, 2.283, 22.617], [1.184, 6.441, 16.293], [0.825, 7.529, 24.577], [6.035, 9.272, 22.61], [2.196, 4.026, 23.094], [2.198, 0.525, 23.096], [8.414, 0.612, 14.995], [0.873, 9.882, 17.521], [9.938, 9.932, 13.628], [8.86, 6.51, 19.299], [8.962, 9.963, 14.591], [7.18, 0.338, 20.907], [1.005, 6.095, 18.827], [6.965, 4.993, 14.292], [3.566, 0.834, 17.311], [6.085, 3.07, 20.159], [1.185, 8.333, 14.14], [8.54, 8.73, 15.068], [7.676, 8.149, 15.927], [3.287, 10.28, 16.587], [7.761, 0.575, 17.292], [6.157, 0.301, 15.576], [3.56, 3.899, 20.155], [4.631, 2.928, 20.208], [9.742, 3.017, 15.461], [3.811, 6.557, 16.872], [5.574, 9.634, 15.825], [7.472, 0.552, 16.013], [9.384, 2.456, 18.861], [4.574, 5.691, 12.539], [8.442, 7.87, 20.043], [2.07, 9.621, 16.47], [0.335, 8.959, 13.391], [6.295, 8.455, 16.046], [7.09, 4.95, 12.914], [9.123, 4.082, 14.983]]}, "structure_after_r2SCAN": {"cell_angstrom": [10.5, 10.5, 30.0], "elements": "Si O O O O O O Si O Si O O Si O Si Si O O O O O O O Si O Si Si Si O Si O O Si O Si O O O Si Si O O O O O O Si Si O O O O O O Si Si O O O O O Si Si O O O O Si O Si O Si Hf O O Hf O O Hf Hf Hf O O Hf O O Hf O O O O O O Hf Hf O O Hf O O O O O O O O Hf O O Hf O O Hf Hf O O Hf O O O O O O Hf O Hf O O O Hf O O O Hf Hf Hf Hf O O O O O Hf Hf O B O O B O O B O B O O B B O O B O O O B B O O B O B O O B", "tags": "111010101010111010011001010101100011111010010110000111001101001101000001211112221112221121212212111211121112221221221211222121111212212121212222111111111111111111111111111111", "positions_angstrom": [[7.534, 3.917, 12.06], [2.568, 10.077, 11.467], [9.885, 5.499, 14.174], [4.388, 4.452, 6.256], [2.397, 7.268, 11.655], [7.135, 4.186, 6.189], [2.406, 2.212, 12.011], [8.097, 5.47, 6.565], [6.704, 2.576, 12.328], [2.338, 1.19, 6.0], [6.447, 1.353, 9.987], [5.652, 2.505, 7.633], [5.749, 7.466, 9.777], [7.138, 6.644, 9.948], [10.092, 5.015, 12.671], [0.326, 8.301, 8.625], [8.238, 8.281, 12.006], [5.387, 7.601, 8.234], [7.51, 8.94, 7.167], [7.011, 10.505, 12.27], [3.758, 7.824, 14.471], [2.685, 3.723, 7.968], [7.8, 0.941, 7.758], [1.872, 3.548, 11.254], [9.202, 10.196, 5.612], [6.226, 1.241, 11.594], [0.176, 9.542, 5.943], [3.516, 6.083, 11.454], [9.549, 5.746, 5.864], [3.226, 1.052, 11.242], [9.874, 6.266, 11.614], [5.148, 8.707, 5.972], [6.307, 1.23, 8.405], [0.181, 9.492, 7.557], [1.841, 8.686, 11.168], [5.982, 6.265, 14.803], [9.606, 8.137, 9.695], [4.503, 6.676, 10.351], [7.334, 5.193, 9.275], [5.132, 10.328, 6.228], [9.092, 3.769, 12.395], [1.743, 5.409, 6.028], [5.978, 4.854, 8.47], [3.018, 4.651, 10.883], [0.517, 6.892, 7.835], [3.336, 1.535, 9.678], [4.942, 7.046, 13.809], [0.481, 6.482, 6.261], [0.49, 7.967, 5.476], [2.345, 2.781, 5.543], [3.814, 0.568, 5.683], [6.047, 8.865, 10.522], [1.602, 8.619, 9.571], [1.005, 4.374, 12.302], [2.765, 4.144, 6.398], [6.256, 7.944, 6.903], [7.519, 4.15, 10.456], [5.844, 8.149, 13.008], [8.501, 5.274, 8.14], [4.679, 0.962, 11.883], [6.557, 0.323, 5.565], [7.849, 10.387, 6.496], [6.768, 8.939, 11.988], [0.307, 8.787, 11.932], [1.267, 0.123, 5.371], [1.226, 2.948, 9.847], [5.297, 0.058, 7.854], [2.272, 2.344, 8.714], [1.971, 1.234, 7.584], [5.749, 4.013, 7.079], [7.004, 6.656, 6.284], [9.548, 7.797, 11.279], [9.957, 3.196, 24.527], [9.88, 1.411, 20.67], [6.586, 5.907, 18.468], [0.099, 7.1, 20.99], [1.523, 3.193, 19.255], [3.559, 4.945, 24.954], [2.116, 8.444, 23.432], [4.707, 6.694, 24.52], [6.049, 10.057, 20.803], [6.752, 3.234, 19.494], [4.449, 11.127, 20.311], [9.955, 6.696, 24.536], [5.957, 6.694, 22.935], [5.999, 1.443, 24.901], [0.368, 3.27, 20.847], [2.348, 4.708, 21.241], [8.807, 8.447, 24.962], [3.57, 5.706, 19.46], [8.81, 1.452, 24.962], [1.901, 1.53, 21.304], [8.808, 4.944, 24.957], [4.706, 10.191, 24.526], [0.728, 10.287, 20.884], [0.706, 10.189, 22.95], [7.862, 7.902, 17.042], [8.185, 5.127, 19.406], [7.922, 9.928, 19.563], [0.75, 4.947, 24.9], [5.507, 8.736, 19.252], [9.9, 5.132, 20.855], [1.783, 4.581, 17.078], [3.234, 10.192, 23.138], [9.672, 8.971, 20.974], [-0.031, 9.545, 17.905], [2.499, 8.52, 15.824], [8.486, 3.197, 23.138], [0.75, 1.446, 24.9], [7.372, 8.446, 23.429], [4.147, 10.277, 15.991], [3.558, 8.444, 24.953], [9.958, 10.195, 24.537], [5.754, 7.515, 17.88], [8.485, 10.198, 23.151], [3.231, 6.694, 23.137], [2.345, 6.163, 17.991], [0.713, 3.195, 22.945], [6.847, 4.862, 21.093], [1.663, 10.771, 19.1], [0.705, 6.699, 22.948], [3.237, 3.193, 23.144], [6.0, 4.951, 24.901], [8.153, 1.585, 19.531], [3.559, 1.442, 24.957], [0.202, 3.432, 17.527], [0.353, 1.451, 17.434], [7.831, 4.864, 15.171], [9.513, 5.545, 17.82], [7.373, 1.447, 23.434], [1.64, 8.48, 21.286], [8.484, 6.697, 23.147], [5.998, 8.44, 24.896], [3.078, 1.743, 19.583], [7.37, 4.947, 23.428], [9.888, 7.58, 17.822], [4.706, 3.194, 24.533], [7.339, 8.485, 21.317], [5.96, 3.2, 22.95], [1.124, 7.364, 16.582], [0.749, 8.446, 24.91], [5.96, 10.19, 22.943], [2.121, 4.944, 23.428], [2.122, 1.443, 23.43], [8.506, 1.063, 15.189], [0.827, 10.69, 17.853], [9.787, 10.275, 13.617], [8.788, 7.38, 19.625], [8.877, 10.391, 14.669], [7.118, 1.234, 21.201], [0.907, 6.967, 19.151], [6.942, 5.404, 14.324], [3.569, 1.513, 17.606], [6.019, 3.954, 20.445], [1.292, 9.006, 14.156], [8.37, 9.184, 15.107], [7.526, 8.771, 16.091], [3.247, 11.001, 16.842], [7.838, 1.387, 17.491], [6.221, 0.964, 15.805], [3.5, 4.794, 20.469], [4.575, 3.837, 20.496], [9.798, 3.67, 15.739], [3.754, 7.434, 17.149], [5.525, 10.346, 15.973], [7.56, 1.18, 16.231], [9.333, 3.319, 19.148], [4.308, 5.911, 12.826], [8.354, 8.787, 20.372], [2.044, 10.314, 16.767], [0.295, 9.417, 13.457], [6.151, 9.103, 16.142], [6.94, 5.132, 12.95], [9.2, 4.638, 15.089]]}, "run_times": ["melt and quench of 2 cells with the learned potential PET-MAD, 64 runs (174 atoms): 2,327 to 4,877 s each on 4 vCPUs (AMD EPYC, Intel Xeon).", "r²SCAN relaxation, 128 runs (174 atoms): 106 to 581 s each on 16 vCPUs (AMD EPYC, Intel Xeon).", "HSE06 single point, 4 runs (174 atoms): 406 to 969 s each on 16 vCPUs (AMD EPYC, Intel Xeon)."]}